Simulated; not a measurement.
{"formula": "Ag2CuRhF6", "space_group": "P2_1/c", "property": "magnetic ground state among collinear orders", "method": {"name": "r²SCAN", "program": "dft", "known_error": "On insulators without a U in our tests, it told rightly whether a magnet has a net moment or is an antiferromagnet in 124 of 135, missed measured ordered moments by 0.4 μB on average, and gave an order to 9 of 22 that really have none. Its competing phases and elements may have used any of our builds. Put on one zero, their energies agreed within 0.13 meV per atom in nine of ten, but about one magnetic run in fifty ended in another state."}, "notes": ["r²SCAN puts Cu's and Ag's filled d levels too high, so such a compound's gap is typically 1 to 2 eV too narrow, and can close."], "values": {"magnetic_order": "none", "kind_of_order_is_decided_in_this_method": true, "net_moment_μB_per_formula_unit": 0.0}, "structure": {"cell": {"a": 5.7, "b": 5.65, "c": 9.772, "beta": 125.39}, "sites": [["Ag", "4e", 0.2386, 0.0431, 0.7483], ["Cu", "2a", 0, 0, 0], ["Rh", "2d", 0.5, 0, 0.5], ["F", "4e", 0.1694, 0.2041, 0.4561], ["F", "4e", 0.2507, 0.7121, 0.4531], ["F", "4e", 0.3422, 0.0126, 0.2531]], "relaxed_in": "r²SCAN", "starting_structure": "a calculated one from the Alexandria database"}, "ground_state": {"method": "r²SCAN", "program": "dft", "energy_above_hull_meV_per_atom": 68}, "notes_on_the_results": {"notes": ["No lower state came from starting with parallel or opposed spins."]}}